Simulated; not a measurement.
{"formula": "Al2SiO4(OH)2", "space_group": "Pnma", "property": "relaxed structure and ground state", "method": {"name": "revPBE", "program": "dft", "in_general": "The crystal is relaxed with density functional theory in a plane-wave PAW code, using revPBE, a GGA functional, with spin. DFT starts from a learned potential's guess (PET-MAD or PET-OMat) where that lies near the starting structure, and from the starting structure too where the guess goes far. A few collinear magnetic orders are tried wherever a moment survives, and the relaxation keeps the starting symmetry unless such an order lowers it. All this is at 0 K, for perfectly ordered crystals, without zero-point energy, spin–orbit coupling, a Hubbard U or long-range dispersion forces.", "caveats": ["The real crystal has each H in one of two places at random. This is an ordered model of it."]}, "structure": {"cell": {"a": 9.097, "b": 8.713, "c": 4.757}, "sites": [["Al", "8d", 0.1307, 0.0808, 0.0957], ["H", "8d", 0.2214, 0.1333, 0.5488], ["Si", "4c", 0.4401, 0.25, 0.895], ["O", "4c", 0.0318, 0.25, 0.3011], ["O", "4c", 0.256, 0.25, 0.9337], ["O", "8d", 0.008, 0.5963, 0.2086], ["O", "8d", 0.2487, 0.5604, 0.9061]], "relaxed_in": "revPBE", "starting_structure": "a calculated one from the Open Quantum Materials Database", "before_relaxation": {"space_group": "Pnma", "cell": {"a": 8.948, "b": 8.479, "c": 4.662}, "sites": [["Al", "8d", 0.1298, 0.0802, 0.0974], ["H", "8d", 0.2211, 0.1383, 0.5615], ["Si", "4c", 0.4392, 0.25, 0.9004], ["O", "4c", 0.0276, 0.25, 0.2897], ["O", "4c", 0.2531, 0.25, 0.9283], ["O", "8d", 0.0061, 0.5933, 0.2162], ["O", "8d", 0.2482, 0.5652, 0.9115]]}}, "values": {"volume_Å3_per_atom": 8.57, "density_g_per_cm3": 3.17, "formation_energy_eV_per_atom": -2.201, "band_gap_eV": 5.12, "least_direct_gap_eV": 5.12, "magnetic_order": "none"}, "notes_on_the_results": {"notes": ["Relaxed Al₂SiO₄(OH)₂: space group Pnma, 44 atoms in the primitive cell, 8.57 Å³ per atom, 3.17 g/cm³", "Neighbours: Al has 6 O at 1.85 to 2.02 Å [AlO₆ octahedron, angles 84 to 101°]. H has 1 O at 0.97 Å, and faces 1 O at 2.12 Å (O–H···O 152°). Si has 4 O (3 at 1.67 and 1 at 1.68 Å) [SiO₄ tetrahedron, angles 106 to 114°]. O1, O2 and O3 have 1 Si at 1.67 to 1.68 Å and 2 Al at 1.93 to 2.02 Å. O4 has 1 H at 0.97 Å and 2 Al at 1.85 and 1.87 Å (Al–O–Al 142°). The shortest Al–Al distance is 2.91 Å and Al–Si 3.26 Å.", "Formation energy: −2.201 eV per atom, from fcc Al (space group Fm-3m), H₂ molecules, Si (space group Fd-3m) and O₂ molecules.", "Magnetism: no moments survive from a start with parallel spins.", "Band gap (revPBE): 5.12 eV, direct, at Γ. The valence bands are as high at the zone-boundary point k = (0, 0, 0.5), to within 0.01 eV. Here k is in the reciprocal axes of the conventional cell."]}, "run_times": {"this_calculation": ["The learned potential PET-MAD, first guess at the structure, which DFT may not use (44 atoms): 22 s on 4 vCPUs (AMD EPYC).", "revPBE single point (44 atoms, 24 k-points, spin-polarised): 10 s on 4 vCPUs (AMD EPYC).", "revPBE single point (44 atoms, 108 k-points): 5 s on 16 vCPUs (AMD EPYC).", "revPBE relaxation (44 atoms, 24 k-points, 7 steps): 6 s on 16 vCPUs (AMD EPYC).", "revPBE single point with band energies, 2 runs (44 atoms, 24 k-points): 7 s (bands at 52 k-points) and 10 s (bands at 24 k-points) on 16 vCPUs.", "Together these used 9.6 vCPU-minutes."]}}